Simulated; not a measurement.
{"fragment": "Mo(C2H5)F3", "formula": "MoC2H5F3", "face": "Mo(110)", "about": "Part of a network of reactions for the thermal atomic layer deposition of Mo on itself. The slab was cut from the crystal at rev-vdW-DF2's lattice (a = 3.149 Å), and is 6.7 Å thick, with its lowest 50% of atoms held. In rev-vdW-DF2's tests of this slab with Cl, CO and an adatom, a finer k-mesh than the energies' moved an energy of adsorption by up to 0.03 eV (1.5%), a wider cell (where the site was the same) by 0.02 eV (0.8%), and more held layers by 0.02 eV (0.9%), where the percentages are of those energies' mean size. ", "method": "Plane-wave PAW DFT. rev-vdW-DF2 made the structures and vibrations, from starts that learned potentials proposed, and r²SCAN+rVV10, optB88-vdW and RPBE are single points on those structures. optB88-vdW is close kin to rev-vdW-DF2, so their agreement shows little, and RPBE has no dispersion, so it binds large fragments too weakly. A star marks what is adsorbed. Each fragment is alone in its cell on a clean face, where a film that grows is crowded and rough. Energies are electronic, with no zero-point energy unless they say so. The slab is Mo64, with its lowest 32 atoms held, in a cell of 1.12 nm² by 25 Å, with a dipole correction. Its k-mesh is 2×2 shifted for structures and 3×3 for energies, which are extrapolated from a Gaussian smearing of 0.2 eV. Each energy had a search for lower electronic states. rev-vdW-DF2's also tested for a magnet, and the other methods have spin only where it found one. Free molecules and solids were relaxed in rev-vdW-DF2 too, in cells and meshes of their own, and each method has one cutoff for them and the slab. Atoms count as bonded within 1.22 times the sum of their covalent radii plus 0.1 Å, and hollows of different stacking aren't told apart. Wavenumbers are with the slab held still, so by the reduced mass the stretch of a bond to one of its atoms is too low, by up to about half where that atom is much the lighter.", "search": "The learned potential PET-MAD relaxed 112 starts, which were made by docking it at random sites. It then tried 96 changes to the lowest. Another learned potential relaxed 144 more starts. DFT relaxed 5 of the proposed structures.", "known_errors": ["Against 9 binding energies of H, O and small molecules on Ru, Rh and Ir, derived from measurements, the mean absolute error was 0.33 eV (29% of the mean size) in rev-vdW-DF2, 0.49 (43%) in r²SCAN+rVV10, 0.33 (29%) in optB88-vdW and 0.29 (25%) in RPBE. In rev-vdW-DF2, all of them were too strong. RPBE's error is mostly that of NH₃ and two alkanes, which it binds too weakly or not at all. In rev-vdW-DF2, 7 differences between them of over 0.2 eV (0.61 on average) were 25% off, and 100% had the right sign. So rev-vdW-DF2 missed our pass mark (0.2 eV and 25%, with differences under 50% off and 85% right in sign). Trends between faces are barely tested. No measured case had a halogen, a precursor or a large ligand, or was on Mo or a compound.", "In all 26 whole reactions that were checked against tabulated enthalpies (of metal halides, carbonyls and RuO₄), all four methods put the way from the gaseous precursor to the film too far uphill, by a mean 1.6 to 1.9 eV a molecule (47% to 57% of the mean size). Their spread doesn't show this error, and how it's shared among the steps is unknown.", "A random 75 early fragments were searched again, about three times as hard and from another seed. In rev-vdW-DF2 that found a state over 0.1 eV lower (3% of a mean formation energy) in 6 of them, by at most 0.8 eV. The larger ones among them had had about 50 to 65 starts on PET-MAD, where later ones have 112."], "first_starts_that_became_something_else_on_PET-MAD": {"Mo(C2H5)F2* + F*": 19}, "formation_energy_eV": {"reaction": "Mo(solid) + 2 CH4(g) + 3 HF(g) → Mo(C2H5)F3* + 3 H2(g)", "rev-vdW-DF2": -2.05, "r²SCAN+rVV10": -2.45, "optB88-vdW": -2.37, "RPBE": -0.43, "range": "2.02 eV, 111% of their mean size (0.40 eV without RPBE)", "signs": "agree"}, "in_rev-vdW-DF2": {"bonded": "Mo to 4 Mo; C to 1 Mo; H to 1 Mo; F to 1 Mo (×3)", "bonds_to_the_slab_Å": {"Mo1–Mo(s)": [2.57, 2.58, 2.84, 2.94], "C2–Mo(s)": [2.41], "H3–Mo(s)": [1.98], "F9–Mo(s)": [2.19], "F10–Mo(s)": [2.15], "F11–Mo(s)": [2.19]}, "own_bonds_Å": {"Mo1–C2": 2.17, "C2–H3": 1.18, "C2–C5": 1.53, "Mo1–F9": 2.02, "Mo1–F10": 2.09, "Mo1–F11": 2.01}, "bader_charge_e": -1.31, "bader_charges_e": {"Mo1": 1.21, "C2": -0.42, "C5": 0.03, "F9": -0.69, "F10": -0.7, "F11": -0.69}, "work_function_eV": {"clean": 4.84, "with_it": 4.51}, "d_band_centre_of_the_bonded_atoms_when_clean_eV": -0.21, "largest_move_of_a_slab_atom_Å": 0.18, "wavenumbers_cm-1": "66 73 104 113 131 154 175 180 203 236 244 249 274 300 423 451 459 497 596 888 963 984 1136 1217 1351 1407 1431 1440 2136 2888 2912 2973 2985", "poses_and_their_eV_above_it_on_the_structures_mesh": [["Mo to 4 Mo; C to 1 Mo; H to 1 Mo; F to 1 Mo (×3)", 0.0], ["Mo to 4 Mo; C to 1 Mo; H to 1 Mo; F to 1 Mo (×2)", 0.06], ["Mo to 4 Mo; C to 1 Mo; H to 1 Mo; F to 1 Mo (×3)", 0.09], ["Mo to 4 Mo; C to 2 Mo; H to 1 Mo; F to 1 Mo (×3)", 0.12], ["Mo to 4 Mo; C to 1 Mo; H to 1 Mo; F to 1 Mo (×2); F to 2 Mo", 0.18]], "structure_Å": "Mo1 0.00 0.00 2.02; C2 1.72 -1.20 2.59; H3 2.57 -1.68 1.93; H4 2.31 -0.44 3.13; C5 1.29 -2.34 3.53; H6 2.16 -2.79 4.03; H7 0.76 -3.13 2.98; H8 0.61 -1.97 4.31; F9 1.06 1.70 2.24; F10 -1.69 1.21 2.27; F11 -1.29 -1.53 2.23; Mo(s) 1.77 -1.24 0.17; Mo(s) 0.98 1.39 0.08; Mo(s) -0.97 -1.37 0.07; Mo(s) -1.83 1.31 0.13"}, "run_times": ["a search for a fragment's poses with the learned potential PET-MAD (75 atoms): 407 s on 16 vCPUs (AMD EPYC).", "relaxations with a learned potential, and not DFT (75 atoms): 18 s on one shared H100.", "rev-vdW-DF2 relaxation of a slab, 6 runs (64 to 75 atoms): 29 to 515 s each on 16 vCPUs (AMD EPYC, Intel Xeon).", "rev-vdW-DF2 single point on a slab, with a search for lower electronic states, 4 runs (64 to 75 atoms): 20 to 619 s each on 16 vCPUs (AMD EPYC, Intel Xeon).", "r²SCAN+rVV10 single point on a slab, with a search for lower electronic states, 2 runs (64 to 75 atoms): 166 to 701 s each on 16 vCPUs (AMD EPYC, Intel Xeon).", "optB88-vdW single point on a slab, with a search for lower electronic states, 2 runs (64 to 75 atoms): 41 to 56 s each on 16 vCPUs (AMD EPYC).", "RPBE single point on a slab, with a search for lower electronic states, 2 runs (64 to 75 atoms): 45 to 112 s each on 16 vCPUs (AMD EPYC, Intel Xeon).", "rev-vdW-DF2 force constants of an adsorbate by finite differences in the DFT code, 2 runs (75 atoms): 1,217 to 1,267 s each on 16 vCPUs (AMD EPYC, Intel Xeon)."]}